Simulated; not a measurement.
{"material": "amorphous La₀.₈Dy₀.₂O₁.₅ on 4H-SiC", "family": "amorphous insulators on GaN and silicon carbide", "design": {"channel": "4H-SiC", "host": "La", "guest": "Dy", "share": 0.2, "nitrogen": 0}, "what": "one periodic stack of amorphous La₀.₈Dy₀.₂O₁.₅ and 4H-SiC(0001), with two interfaces", "formula": "Dy7La27C120H24O63Si120", "method": "Quenched from the melt with the learned potential PET-MAD, and partly relaxed in r²SCAN (our DFT code) with the channel's inner planes held. The barriers use this stack's line-up, HSE06 edges for the channel, and dielectric-dependent PBE0 edges for the vibrating glass. The channel is two mirrored halves, whose backs are capped with hydrogen and face each other across a gap.", "check_against_measurements": {"summary": "Barriers for holes were compared with 18 photoemission values from three groups, mostly of simple oxides on GaN. A change of insulator within one group's values was 0.63 eV off, against 1.03 eV for predicting no change, but among the metal oxides alone it was hardly better than predicting no change. Barriers for electrons failed the same check (1.6 eV off, no better than no change), and oxynitrides, the interface's own dipole and the other properties are unchecked.", "properties": {"barrier for holes": {"bar": "missed, with an error in a change of 0.63 eV, where 0.5 was allowed and predicting no change gives 1.03", "least_change_taken_as_resolved": "0.65 eV"}}, "failed": {"barrier for electrons": "an error in a change of 1.63 eV, against a bar of 0.50 and 1.60 for predicting no change"}}, "known_limit": "Against 12 measured cases on GaN and SiC, ten of this method's conduction edges were within about 0.8 eV, as often high as low. MgO's was about 3 eV too low, and that of an oxide of Al and Ti 1.5 eV too high. So a change in the barrier for electrons between insulators was no better than predicting none. Where our DFT code holds a lanthanide's 4f shell in the core, it uses pslibrary's PAW files with an added f projector. That projector was set by agreement with VASP, so a repeat in VASP isn't wholly independent.", "caveats": ["The learned potential treated Dy as Y. DFT has Dy with its 4f shell in the core, so the edges leave out any 4f levels.", "By our own rule, a cell is partly crystallised if its cations' strongest Bragg peak is over half a perfect crystal's. Glassy ones have 0.15 to 0.4 of it, and some lie between.", "The hybrid's gaps of these glasses can miss those of real films by about 2 eV either way. Silica's is 9.9 eV against a measured 8.9 (Afanas'ev and Stesmans, 2000), and MgO's barriers on GaN are 2.3 eV for holes and 0.1 for electrons, against a measured 1.2 and 2.8 (Supardan and colleagues, 2019)."], "caution": "Some of these results are doubtful; see the notes after them.", "quench_ps": 13.8, "partly_crystallised": false, "strongest_bragg_peak_of_the_cations": 0.462, "barriers_ev": {"electrons": 0.444, "holes": 1.41}, "r2scan_gap_at_one_k_point_ev": 1.647, "largest_force_left_ev_angstrom": 0.088, "structure_from_learned_potential": {"lattice_angstrom": [[9.228, 5.328, 0.0], [-9.228, 5.328, 0.0], [0.0, 0.0, 46.129]], "sites_fractional": [["Si", 0.0023, 0.5015, 0.5908], ["Si", 0.1679, 0.8383, 0.5953], ["Si", 0.0041, 0.0049, 0.5939], ["Si", 0.1724, 0.3426, 0.5942], ["Si", 0.339, 0.6712, 0.5953], ["Si", 0.3391, 0.175, 0.5961], ["Si", 0.5024, 0.5074, 0.5939], ["Si", 0.6775, 0.8381, 0.5941], ["Si", 0.508, 0.0037, 0.597], ["Si", 0.6719, 0.3357, 0.5943], ["Si", 0.8349, 0.6647, 0.5941], ["Si", 0.8414, 0.1703, 0.5932], ["C", 0.1715, 0.6725, 0.581], ["C", 0.3386, 0.0043, 0.5826], ["C", 0.1718, 0.1725, 0.5811], ["C", 0.3367, 0.5061, 0.5798], ["C", 0.5064, 0.8375, 0.5817], ["C", 0.5049, 0.3386, 0.5811], ["C", 0.6715, 0.6694, 0.58], ["C", 0.8393, 0.0042, 0.5794], ["C", 0.6707, 0.1682, 0.581], ["C", 0.8354, 0.5009, 0.5795], ["C", 0.0016, 0.8352, 0.5808], ["C", 0.0047, 0.3369, 0.5791], ["Si", 0.1673, 0.6675, 0.5397], ["Si", 0.3345, 0.0008, 0.5407], ["Si", 0.1678, 0.1678, 0.54], ["Si", 0.3339, 0.5011, 0.5395], ["Si", 0.501, 0.8342, 0.5403], ["Si", 0.5005, 0.334, 0.54], ["Si", 0.6674, 0.6671, 0.5395], ["Si", 0.8342, 0.0004, 0.5392], ["Si", 0.6665, 0.1662, 0.5399], ["Si", 0.8333, 0.4999, 0.539], ["Si", 0.0002, 0.8337, 0.5398], ["Si", 0.0007, 0.3338, 0.5389], ["C", 0.1667, 0.5, 0.526], ["C", 0.3333, 0.8333, 0.526], ["C", 0.1667, 1.0, 0.526], ["C", 0.3333, 0.3333, 0.526], ["C", 0.5, 0.6667, 0.526], ["C", 0.5, 0.1667, 0.526], ["C", 0.6667, 0.5, 0.526], ["C", 0.8333, 0.8333, 0.526], ["C", 0.6667, 1.0, 0.526], ["C", 0.8333, 0.3333, 0.526], ["C", 0.0, 0.6667, 0.526], ["C", 0.0, 0.1667, 0.526], ["Si", 0.1667, 0.5, 0.4849], ["Si", 0.3333, 0.8333, 0.4849], ["Si", 0.1667, 1.0, 0.4849], ["Si", 0.3333, 0.3333, 0.4849], ["Si", 0.5, 0.6667, 0.4849], ["Si", 0.5, 0.1667, 0.4849], ["Si", 0.6667, 0.5, 0.4849], ["Si", 0.8333, 0.8333, 0.4849], ["Si", 0.6667, 1.0, 0.4849], ["Si", 0.8333, 0.3333, 0.4849], ["Si", 0.0, 0.6667, 0.4849], ["Si", 0.0, 0.1667, 0.4849], ["C", 0.1667, 0.6667, 0.4712], ["C", 0.3333, 0.0, 0.4712], ["C", 0.1667, 0.1667, 0.4712], ["C", 0.3333, 0.5, 0.4712], ["C", 0.5, 0.8333, 0.4712], ["C", 0.5, 0.3333, 0.4712], ["C", 0.6667, 0.6667, 0.4712], ["C", 0.8333, 0.0, 0.4712], ["C", 0.6667, 0.1667, 0.4712], ["C", 0.8333, 0.5, 0.4712], ["C", 0.0, 0.8333, 0.4712], ["C", 0.0, 0.3333, 0.4712], ["Si", 0.1667, 0.6667, 0.4303], ["Si", 0.3333, 0.0, 0.4303], ["Si", 0.1667, 0.1667, 0.4303], ["Si", 0.3333, 0.5, 0.4303], ["Si", 0.5, 0.8333, 0.4303], ["Si", 0.5, 0.3333, 0.4303], ["Si", 0.6667, 0.6667, 0.4303], ["Si", 0.8333, 0.0, 0.4303], ["Si", 0.6667, 0.1667, 0.4303], ["Si", 0.8333, 0.5, 0.4303], ["Si", 0.0, 0.8333, 0.4303], ["Si", 0.0, 0.3333, 0.4303], ["C", 1.0, 0.5, 0.4168], ["C", 0.1667, 0.8333, 0.4168], ["C", 0.0, 0.0, 0.4168], ["C", 0.1667, 0.3333, 0.4168], ["C", 0.3333, 0.6667, 0.4168], ["C", 0.3333, 0.1667, 0.4168], ["C", 0.5, 0.5, 0.4168], ["C", 0.6667, 0.8333, 0.4168], ["C", 0.5, 1.0, 0.4168], ["C", 0.6667, 0.3333, 0.4168], ["C", 0.8333, 0.6667, 0.4168], ["C", 0.8333, 0.1667, 0.4168], ["Si", 1.0, 0.5, 0.3757], ["Si", 0.1667, 0.8333, 0.3757], ["Si", 0.0, 0.0, 0.3757], ["Si", 0.1667, 0.3333, 0.3757], ["Si", 0.3333, 0.6667, 0.3757], ["Si", 0.3333, 0.1667, 0.3757], ["Si", 0.5, 0.5, 0.3757], ["Si", 0.6667, 0.8333, 0.3757], ["Si", 0.5, 1.0, 0.3757], ["Si", 0.6667, 0.3333, 0.3757], ["Si", 0.8333, 0.6667, 0.3757], ["Si", 0.8333, 0.1667, 0.3757], ["C", 0.1667, 0.6667, 0.3621], ["C", 0.3333, 0.0, 0.3621], ["C", 0.1667, 0.1667, 0.3621], ["C", 0.3333, 0.5, 0.3621], ["C", 0.5, 0.8333, 0.3621], ["C", 0.5, 0.3333, 0.3621], ["C", 0.6667, 0.6667, 0.3621], ["C", 0.8333, 0.0, 0.3621], ["C", 0.6667, 0.1667, 0.3621], ["C", 0.8333, 0.5, 0.3621], ["C", 0.0, 0.8333, 0.3621], ["C", 0.0, 0.3333, 0.3621], ["H", 0.1667, 0.6667, 0.3389], ["H", 0.3333, 0.0, 0.3389], ["H", 0.1667, 0.1667, 0.3389], ["H", 0.3333, 0.5, 0.3389], ["H", 0.5, 0.8333, 0.3389], ["H", 0.5, 0.3333, 0.3389], ["H", 0.6667, 0.6667, 0.3389], ["H", 0.8333, 0.0, 0.3389], ["H", 0.6667, 0.1667, 0.3389], ["H", 0.8333, 0.5, 0.3389], ["H", 0.0, 0.8333, 0.3389], ["H", 0.0, 0.3333, 0.3389], ["Si", 0.0008, 0.4972, 0.9988], ["Si", 0.1655, 0.8325, 0.9994], ["Si", 0.9962, 0.9983, 0.9997], ["Si", 0.1586, 0.3258, 0.9999], ["Si", 0.3334, 0.6605, 0.9983], ["Si", 0.3304, 0.1663, 0.9988], ["Si", 0.5023, 0.4993, 0.9996], ["Si", 0.6661, 0.8309, 0.004], ["Si", 0.4986, 0.9981, 0.9997], ["Si", 0.667, 0.3307, 0.9984], ["Si", 0.8359, 0.6667, 0.9992], ["Si", 0.8279, 0.1626, 0.0006], ["C", 0.1681, 0.6652, 0.0126], ["C", 0.3323, 0.9995, 0.0131], ["C", 0.1636, 0.163, 0.0137], ["C", 0.3319, 0.4952, 0.013], ["C", 0.4965, 0.8297, 0.0135], ["C", 0.5008, 0.332, 0.0128], ["C", 0.668, 0.6644, 0.014], ["C", 0.8321, 0.9991, 0.0147], ["C", 0.6634, 0.1648, 0.0139], ["C", 0.8334, 0.4984, 0.0127], ["C", 0.9994, 0.8328, 0.0136], ["C", 0.9956, 0.33, 0.0139], ["Si", 0.167, 0.6663, 0.0539], ["Si", 0.3331, 0.0001, 0.0541], ["Si", 0.1662, 0.1659, 0.0544], ["Si", 0.3329, 0.4991, 0.0541], ["Si", 0.4992, 0.8326, 0.0547], ["Si", 0.5001, 0.3329, 0.054], ["Si", 0.6671, 0.6662, 0.0549], ["Si", 0.8333, 1.0, 0.0552], ["Si", 0.6659, 0.1669, 0.0545], ["Si", 0.8334, 0.4996, 0.0539], ["Si", 0.0001, 0.8333, 0.0543], ["Si", 0.9992, 0.333, 0.0545], ["C", 0.1667, 0.5, 0.0681], ["C", 0.3333, 0.8333, 0.0681], ["C", 0.1667, 1.0, 0.0681], ["C", 0.3333, 0.3333, 0.0681], ["C", 0.5, 0.6667, 0.0681], ["C", 0.5, 0.1667, 0.0681], ["C", 0.6667, 0.5, 0.0681], ["C", 0.8333, 0.8333, 0.0681], ["C", 0.6667, 1.0, 0.0681], ["C", 0.8333, 0.3333, 0.0681], ["C", 0.0, 0.6667, 0.0681], ["C", 0.0, 0.1667, 0.0681], ["Si", 0.1667, 0.5, 0.1092], ["Si", 0.3333, 0.8333, 0.1092], ["Si", 0.1667, 1.0, 0.1092], ["Si", 0.3333, 0.3333, 0.1092], ["Si", 0.5, 0.6667, 0.1092], ["Si", 0.5, 0.1667, 0.1092], ["Si", 0.6667, 0.5, 0.1092], ["Si", 0.8333, 0.8333, 0.1092], ["Si", 0.6667, 1.0, 0.1092], ["Si", 0.8333, 0.3333, 0.1092], ["Si", 0.0, 0.6667, 0.1092], ["Si", 0.0, 0.1667, 0.1092], ["C", 0.1667, 0.6667, 0.1228], ["C", 0.3333, 0.0, 0.1228], ["C", 0.1667, 0.1667, 0.1228], ["C", 0.3333, 0.5, 0.1228], ["C", 0.5, 0.8333, 0.1228], ["C", 0.5, 0.3333, 0.1228], ["C", 0.6667, 0.6667, 0.1228], ["C", 0.8333, 0.0, 0.1228], ["C", 0.6667, 0.1667, 0.1228], ["C", 0.8333, 0.5, 0.1228], ["C", 0.0, 0.8333, 0.1228], ["C", 0.0, 0.3333, 0.1228], ["Si", 0.1667, 0.6667, 0.1638], ["Si", 0.3333, 0.0, 0.1638], ["Si", 0.1667, 0.1667, 0.1638], ["Si", 0.3333, 0.5, 0.1638], ["Si", 0.5, 0.8333, 0.1638], ["Si", 0.5, 0.3333, 0.1638], ["Si", 0.6667, 0.6667, 0.1638], ["Si", 0.8333, 0.0, 0.1638], ["Si", 0.6667, 0.1667, 0.1638], ["Si", 0.8333, 0.5, 0.1638], ["Si", 0.0, 0.8333, 0.1638], ["Si", 0.0, 0.3333, 0.1638], ["C", 1.0, 0.5, 0.1773], ["C", 0.1667, 0.8333, 0.1773], ["C", 0.0, 0.0, 0.1773], ["C", 0.1667, 0.3333, 0.1773], ["C", 0.3333, 0.6667, 0.1773], ["C", 0.3333, 0.1667, 0.1773], ["C", 0.5, 0.5, 0.1773], ["C", 0.6667, 0.8333, 0.1773], ["C", 0.5, 1.0, 0.1773], ["C", 0.6667, 0.3333, 0.1773], ["C", 0.8333, 0.6667, 0.1773], ["C", 0.8333, 0.1667, 0.1773], ["Si", 1.0, 0.5, 0.2183], ["Si", 0.1667, 0.8333, 0.2183], ["Si", 0.0, 0.0, 0.2183], ["Si", 0.1667, 0.3333, 0.2183], ["Si", 0.3333, 0.6667, 0.2183], ["Si", 0.3333, 0.1667, 0.2183], ["Si", 0.5, 0.5, 0.2183], ["Si", 0.6667, 0.8333, 0.2183], ["Si", 0.5, 1.0, 0.2183], ["Si", 0.6667, 0.3333, 0.2183], ["Si", 0.8333, 0.6667, 0.2183], ["Si", 0.8333, 0.1667, 0.2183], ["C", 0.1667, 0.6667, 0.232], ["C", 0.3333, 0.0, 0.232], ["C", 0.1667, 0.1667, 0.232], ["C", 0.3333, 0.5, 0.232], ["C", 0.5, 0.8333, 0.232], ["C", 0.5, 0.3333, 0.232], ["C", 0.6667, 0.6667, 0.232], ["C", 0.8333, 0.0, 0.232], ["C", 0.6667, 0.1667, 0.232], ["C", 0.8333, 0.5, 0.232], ["C", 0.0, 0.8333, 0.232], ["C", 0.0, 0.3333, 0.232], ["H", 0.1667, 0.6667, 0.2552], ["H", 0.3333, 0.0, 0.2552], ["H", 0.1667, 0.1667, 0.2552], ["H", 0.3333, 0.5, 0.2552], ["H", 0.5, 0.8333, 0.2552], ["H", 0.5, 0.3333, 0.2552], ["H", 0.6667, 0.6667, 0.2552], ["H", 0.8333, 0.0, 0.2552], ["H", 0.6667, 0.1667, 0.2552], ["H", 0.8333, 0.5, 0.2552], ["H", 0.0, 0.8333, 0.2552], ["H", 0.0, 0.3333, 0.2552], ["La", 0.669, 0.512, 0.7988], ["O", 0.0056, 0.4932, 0.9636], ["O", 0.493, 0.6002, 0.7738], ["O", 0.7588, 0.9597, 0.8468], ["O", 0.579, 0.8427, 0.7225], ["O", 0.091, 0.654, 0.8546], ["O", 0.8041, 0.066, 0.6844], ["La", 0.1162, 0.671, 0.8003], ["O", 0.9762, 0.9929, 0.9647], ["O", 0.6983, 0.5201, 0.8584], ["La", 0.6806, 0.508, 0.9268], ["La", 0.4377, 0.3408, 0.8604], ["La", 0.3364, 0.7679, 0.7341], ["O", 0.1552, 0.9131, 0.8091], ["O", 0.1658, 0.4843, 0.8061], ["O", 0.3367, 0.0164, 0.7383], ["O", 0.7461, 0.7584, 0.9103], ["La", 0.3273, 0.0205, 0.6658], ["O", 0.1761, 0.504, 0.7375], ["La", 0.5424, 0.8058, 0.6645], ["O", 0.7679, 0.7516, 0.8111], ["La", 0.0471, 0.1925, 0.6625], ["O", 0.2199, 0.5065, 0.9054], ["O", 0.9878, 0.7015, 0.6908], ["O", 0.7359, 0.5064, 0.7498], ["Dy", 0.904, 0.817, 0.6603], ["La", 0.2632, 0.5574, 0.8561], ["O", 0.556, 0.2085, 0.6854], ["La", 0.9388, 0.4864, 0.7268], ["O", 0.5169, 0.511, 0.9643], ["La", 0.7974, 0.0495, 0.7332], ["La", 0.5377, 0.2602, 0.7348], ["O", 0.5022, 0.9916, 0.9646], ["O", 0.3359, 0.677, 0.6305], ["O", 0.2134, 0.91, 0.9066], ["O", 0.0971, 0.0145, 0.6853], ["O", 0.8335, 0.1179, 0.9084], ["La", 0.5443, 0.8009, 0.8095], ["O", 0.004, 0.0068, 0.6292], ["La", 0.1096, 0.6153, 0.6563], ["O", 0.924, 0.5481, 0.911], ["O", 0.861, 0.1779, 0.6279], ["La", 0.4361, 0.1049, 0.9286], ["O", 0.9952, 0.9167, 0.8626], ["Dy", 0.3191, 0.4332, 0.9381], ["La", 0.615, 0.0653, 0.8658], ["O", 0.3164, 0.7985, 0.683], ["O", 0.4867, 0.4207, 0.7114], ["O", 0.8672, 0.4824, 0.8105], ["La", 0.9669, 0.9595, 0.8029], ["O", 0.5216, 0.0098, 0.633], ["O", 0.6329, 0.0769, 0.8076], ["O", 0.1591, 0.832, 0.9642], ["O", 0.4575, 0.2893, 0.7862], ["La", 0.2555, 0.4027, 0.7713], ["O", 0.8108, 0.1477, 0.9657], ["O", 0.2101, 0.3031, 0.8533], ["O", 0.773, 0.2474, 0.7464], ["O", 0.4097, 0.1103, 0.8509], ["O", 0.0013, 0.1713, 0.779], ["O", 0.6729, 0.3281, 0.9626], ["O", 0.9423, 0.391, 0.6794], ["La", 0.5863, 0.4477, 0.6629], ["O", 0.669, 0.2749, 0.9012], ["O", 0.3294, 0.1725, 0.9638], ["O", 0.4975, 0.5208, 0.6287], ["O", 0.699, 0.8432, 0.6288], ["Dy", 0.7432, 0.75, 0.8618], ["O", 0.158, 0.8344, 0.631], ["La", 0.4076, 0.0509, 0.7982], ["Dy", 0.7356, 0.2106, 0.6609], ["O", 0.8326, 0.6462, 0.6292], ["O", 0.88, 0.887, 0.7504], ["Dy", 0.8734, 0.4754, 0.8646], ["La", 0.0827, 0.8945, 0.7287], ["La", 0.9813, 0.1387, 0.8713], ["O", 0.8807, 0.2782, 0.8523], ["O", 0.1692, 0.3571, 0.629], ["La", 0.6446, 0.655, 0.7319], ["O", 0.8363, 0.6709, 0.9639], ["O", 0.3407, 0.6514, 0.9628], ["O", 0.5011, 0.6145, 0.8459], ["O", 0.1442, 0.316, 0.9652], ["Dy", 0.2004, 0.8943, 0.8596], ["La", 0.1822, 0.6775, 0.9293], ["La", 0.6683, 0.9217, 0.9373], ["O", 0.0828, 0.7035, 0.7513], ["Dy", 0.8494, 0.3126, 0.9333], ["O", 0.3853, 0.8281, 0.8423], ["La", 0.8663, 0.2674, 0.8008], ["La", 0.9942, 0.8598, 0.9306], ["O", 0.5103, 0.9326, 0.9067], ["O", 0.6837, 0.3391, 0.6295], ["O", 0.3464, 0.1855, 0.6314], ["O", 0.3679, 0.8185, 0.7819], ["O", 0.4326, 0.3536, 0.9091], ["O", 0.6904, 0.6998, 0.6817]]}, "structure_after_r2scan": {"lattice_angstrom": [[9.228, 5.328, 0.0], [-9.228, 5.328, 0.0], [0.0, 0.0, 46.129]], "sites_fractional": [["Si", 0.0003, 0.4998, 0.5844], ["Si", 0.1662, 0.8404, 0.5953], ["Si", 0.0017, 0.0047, 0.5939], ["Si", 0.1719, 0.3407, 0.5945], ["Si", 0.3365, 0.6678, 0.5953], ["Si", 0.3373, 0.174, 0.5968], ["Si", 0.5008, 0.5071, 0.5937], ["Si", 0.6759, 0.8363, 0.5944], ["Si", 0.5044, 0.0016, 0.5972], ["Si", 0.6681, 0.334, 0.5944], ["Si", 0.836, 0.6665, 0.5938], ["Si", 0.8361, 0.1679, 0.5929], ["C", 0.1683, 0.671, 0.5814], ["C", 0.337, 0.0038, 0.5827], ["C", 0.1705, 0.1716, 0.5814], ["C", 0.3344, 0.5041, 0.5797], ["C", 0.504, 0.8355, 0.5821], ["C", 0.5026, 0.3377, 0.5813], ["C", 0.671, 0.6686, 0.58], ["C", 0.8365, 0.0033, 0.5795], ["C", 0.6674, 0.1673, 0.581], ["C", 0.833, 0.4995, 0.5794], ["C", 0.001, 0.8361, 0.5805], ["C", 0.0029, 0.3345, 0.5791], ["Si", 0.1677, 0.6682, 0.5389], ["Si", 0.3342, 0.0014, 0.5408], ["Si", 0.1681, 0.1677, 0.5403], ["Si", 0.3339, 0.5006, 0.5395], ["Si", 0.5013, 0.8338, 0.5405], ["Si", 0.4997, 0.3333, 0.5402], ["Si", 0.6675, 0.6674, 0.5396], ["Si", 0.8333, 0.9999, 0.5393], ["Si", 0.6654, 0.1655, 0.54], ["Si", 0.8319, 0.4996, 0.5383], ["Si", 0.0001, 0.8345, 0.5398], ["Si", 0.0004, 0.3324, 0.5382], ["C", 0.1667, 0.5, 0.526], ["C", 0.3333, 0.8333, 0.526], ["C", 0.1667, 1.0, 0.526], ["C", 0.3333, 0.3333, 0.526], ["C", 0.5, 0.6667, 0.526], ["C", 0.5, 0.1667, 0.526], ["C", 0.6667, 0.5, 0.526], ["C", 0.8333, 0.8333, 0.526], ["C", 0.6667, 1.0, 0.526], ["C", 0.8333, 0.3333, 0.526], ["C", 0.0, 0.6667, 0.526], ["C", 0.0, 0.1667, 0.526], ["Si", 0.1667, 0.5, 0.4849], ["Si", 0.3333, 0.8333, 0.4849], ["Si", 0.1667, 1.0, 0.4849], ["Si", 0.3333, 0.3333, 0.4849], ["Si", 0.5, 0.6667, 0.4849], ["Si", 0.5, 0.1667, 0.4849], ["Si", 0.6667, 0.5, 0.4849], ["Si", 0.8333, 0.8333, 0.4849], ["Si", 0.6667, 1.0, 0.4849], ["Si", 0.8333, 0.3333, 0.4849], ["Si", 0.0, 0.6667, 0.4849], ["Si", 0.0, 0.1667, 0.4849], ["C", 0.1667, 0.6667, 0.4712], ["C", 0.3333, 0.0, 0.4712], ["C", 0.1667, 0.1667, 0.4712], ["C", 0.3333, 0.5, 0.4712], ["C", 0.5, 0.8333, 0.4712], ["C", 0.5, 0.3333, 0.4712], ["C", 0.6667, 0.6667, 0.4712], ["C", 0.8333, 0.0, 0.4712], ["C", 0.6667, 0.1667, 0.4712], ["C", 0.8333, 0.5, 0.4712], ["C", 0.0, 0.8333, 0.4712], ["C", 0.0, 0.3333, 0.4712], ["Si", 0.1667, 0.6667, 0.4303], ["Si", 0.3333, 0.0, 0.4303], ["Si", 0.1667, 0.1667, 0.4303], ["Si", 0.3333, 0.5, 0.4303], ["Si", 0.5, 0.8333, 0.4303], ["Si", 0.5, 0.3333, 0.4303], ["Si", 0.6667, 0.6667, 0.4303], ["Si", 0.8333, 0.0, 0.4303], ["Si", 0.6667, 0.1667, 0.4303], ["Si", 0.8333, 0.5, 0.4303], ["Si", 0.0, 0.8333, 0.4303], ["Si", 0.0, 0.3333, 0.4303], ["C", 1.0, 0.5, 0.4168], ["C", 0.1667, 0.8333, 0.4168], ["C", 0.0, 0.0, 0.4168], ["C", 0.1667, 0.3333, 0.4168], ["C", 0.3333, 0.6667, 0.4168], ["C", 0.3333, 0.1667, 0.4168], ["C", 0.5, 0.5, 0.4168], ["C", 0.6667, 0.8333, 0.4168], ["C", 0.5, 1.0, 0.4168], ["C", 0.6667, 0.3333, 0.4168], ["C", 0.8333, 0.6667, 0.4168], ["C", 0.8333, 0.1667, 0.4168], ["Si", 1.0, 0.5, 0.3757], ["Si", 0.1667, 0.8333, 0.3757], ["Si", 0.0, 0.0, 0.3757], ["Si", 0.1667, 0.3333, 0.3757], ["Si", 0.3333, 0.6667, 0.3757], ["Si", 0.3333, 0.1667, 0.3757], ["Si", 0.5, 0.5, 0.3757], ["Si", 0.6667, 0.8333, 0.3757], ["Si", 0.5, 1.0, 0.3757], ["Si", 0.6667, 0.3333, 0.3757], ["Si", 0.8333, 0.6667, 0.3757], ["Si", 0.8333, 0.1667, 0.3757], ["C", 0.1667, 0.6667, 0.3621], ["C", 0.3333, 0.0, 0.3621], ["C", 0.1667, 0.1667, 0.3621], ["C", 0.3333, 0.5, 0.3621], ["C", 0.5, 0.8333, 0.3621], ["C", 0.5, 0.3333, 0.3621], ["C", 0.6667, 0.6667, 0.3621], ["C", 0.8333, 0.0, 0.3621], ["C", 0.6667, 0.1667, 0.3621], ["C", 0.8333, 0.5, 0.3621], ["C", 0.0, 0.8333, 0.3621], ["C", 0.0, 0.3333, 0.3621], ["H", 0.1667, 0.6667, 0.3389], ["H", 0.3333, 0.0, 0.3389], ["H", 0.1667, 0.1667, 0.3389], ["H", 0.3333, 0.5, 0.3389], ["H", 0.5, 0.8333, 0.3389], ["H", 0.5, 0.3333, 0.3389], ["H", 0.6667, 0.6667, 0.3389], ["H", 0.8333, 0.0, 0.3389], ["H", 0.6667, 0.1667, 0.3389], ["H", 0.8333, 0.5, 0.3389], ["H", 0.0, 0.8333, 0.3389], ["H", 0.0, 0.3333, 0.3389], ["Si", 0.9988, 0.4959, 0.9991], ["Si", 0.1635, 0.8316, 0.9994], ["Si", 0.9956, 0.9963, 0.9995], ["Si", 0.1568, 0.3238, 0.0], ["Si", 0.3303, 0.6583, 0.9982], ["Si", 0.3293, 0.1652, 0.9991], ["Si", 0.4981, 0.497, 0.9998], ["Si", 0.6654, 0.8299, 0.0093], ["Si", 0.4972, 0.0002, 0.9996], ["Si", 0.6659, 0.3308, 0.9986], ["Si", 0.8351, 0.6654, 0.9993], ["Si", 0.8266, 0.1634, 0.0006], ["C", 0.1668, 0.6645, 0.0125], ["C", 0.3308, 0.9983, 0.0132], ["C", 0.162, 0.1614, 0.0137], ["C", 0.3296, 0.4943, 0.013], ["C", 0.4963, 0.8295, 0.0128], ["C", 0.4995, 0.3318, 0.0129], ["C", 0.6661, 0.663, 0.0139], ["C", 0.8313, 0.9988, 0.0146], ["C", 0.6624, 0.1647, 0.014], ["C", 0.8323, 0.498, 0.0128], ["C", 0.9977, 0.8315, 0.0136], ["C", 0.9945, 0.329, 0.014], ["Si", 0.1664, 0.6657, 0.0538], ["Si", 0.3329, 0.0003, 0.054], ["Si", 0.1661, 0.1653, 0.0542], ["Si", 0.3317, 0.4981, 0.054], ["Si", 0.4984, 0.8326, 0.0552], ["Si", 0.4996, 0.3325, 0.0539], ["Si", 0.6668, 0.6651, 0.0555], ["Si", 0.8341, 0.0008, 0.0557], ["Si", 0.6657, 0.1674, 0.0544], ["Si", 0.8336, 0.4995, 0.0539], ["Si", 0.0003, 0.8331, 0.0543], ["Si", 0.9988, 0.3329, 0.0544], ["C", 0.1667, 0.5, 0.0681], ["C", 0.3333, 0.8333, 0.0681], ["C", 0.1667, 1.0, 0.0681], ["C", 0.3333, 0.3333, 0.0681], ["C", 0.5, 0.6667, 0.0681], ["C", 0.5, 0.1667, 0.0681], ["C", 0.6667, 0.5, 0.0681], ["C", 0.8333, 0.8333, 0.0681], ["C", 0.6667, 1.0, 0.0681], ["C", 0.8333, 0.3333, 0.0681], ["C", 0.0, 0.6667, 0.0681], ["C", 0.0, 0.1667, 0.0681], ["Si", 0.1667, 0.5, 0.1092], ["Si", 0.3333, 0.8333, 0.1092], ["Si", 0.1667, 1.0, 0.1092], ["Si", 0.3333, 0.3333, 0.1092], ["Si", 0.5, 0.6667, 0.1092], ["Si", 0.5, 0.1667, 0.1092], ["Si", 0.6667, 0.5, 0.1092], ["Si", 0.8333, 0.8333, 0.1092], ["Si", 0.6667, 1.0, 0.1092], ["Si", 0.8333, 0.3333, 0.1092], ["Si", 0.0, 0.6667, 0.1092], ["Si", 0.0, 0.1667, 0.1092], ["C", 0.1667, 0.6667, 0.1228], ["C", 0.3333, 0.0, 0.1228], ["C", 0.1667, 0.1667, 0.1228], ["C", 0.3333, 0.5, 0.1228], ["C", 0.5, 0.8333, 0.1228], ["C", 0.5, 0.3333, 0.1228], ["C", 0.6667, 0.6667, 0.1228], ["C", 0.8333, 0.0, 0.1228], ["C", 0.6667, 0.1667, 0.1228], ["C", 0.8333, 0.5, 0.1228], ["C", 0.0, 0.8333, 0.1228], ["C", 0.0, 0.3333, 0.1228], ["Si", 0.1667, 0.6667, 0.1638], ["Si", 0.3333, 0.0, 0.1638], ["Si", 0.1667, 0.1667, 0.1638], ["Si", 0.3333, 0.5, 0.1638], ["Si", 0.5, 0.8333, 0.1638], ["Si", 0.5, 0.3333, 0.1638], ["Si", 0.6667, 0.6667, 0.1638], ["Si", 0.8333, 0.0, 0.1638], ["Si", 0.6667, 0.1667, 0.1638], ["Si", 0.8333, 0.5, 0.1638], ["Si", 0.0, 0.8333, 0.1638], ["Si", 0.0, 0.3333, 0.1638], ["C", 1.0, 0.5, 0.1773], ["C", 0.1667, 0.8333, 0.1773], ["C", 0.0, 0.0, 0.1773], ["C", 0.1667, 0.3333, 0.1773], ["C", 0.3333, 0.6667, 0.1773], ["C", 0.3333, 0.1667, 0.1773], ["C", 0.5, 0.5, 0.1773], ["C", 0.6667, 0.8333, 0.1773], ["C", 0.5, 1.0, 0.1773], ["C", 0.6667, 0.3333, 0.1773], ["C", 0.8333, 0.6667, 0.1773], ["C", 0.8333, 0.1667, 0.1773], ["Si", 1.0, 0.5, 0.2183], ["Si", 0.1667, 0.8333, 0.2183], ["Si", 0.0, 0.0, 0.2183], ["Si", 0.1667, 0.3333, 0.2183], ["Si", 0.3333, 0.6667, 0.2183], ["Si", 0.3333, 0.1667, 0.2183], ["Si", 0.5, 0.5, 0.2183], ["Si", 0.6667, 0.8333, 0.2183], ["Si", 0.5, 1.0, 0.2183], ["Si", 0.6667, 0.3333, 0.2183], ["Si", 0.8333, 0.6667, 0.2183], ["Si", 0.8333, 0.1667, 0.2183], ["C", 0.1667, 0.6667, 0.232], ["C", 0.3333, 0.0, 0.232], ["C", 0.1667, 0.1667, 0.232], ["C", 0.3333, 0.5, 0.232], ["C", 0.5, 0.8333, 0.232], ["C", 0.5, 0.3333, 0.232], ["C", 0.6667, 0.6667, 0.232], ["C", 0.8333, 0.0, 0.232], ["C", 0.6667, 0.1667, 0.232], ["C", 0.8333, 0.5, 0.232], ["C", 0.0, 0.8333, 0.232], ["C", 0.0, 0.3333, 0.232], ["H", 0.1667, 0.6667, 0.2552], ["H", 0.3333, 0.0, 0.2552], ["H", 0.1667, 0.1667, 0.2552], ["H", 0.3333, 0.5, 0.2552], ["H", 0.5, 0.8333, 0.2552], ["H", 0.5, 0.3333, 0.2552], ["H", 0.6667, 0.6667, 0.2552], ["H", 0.8333, 0.0, 0.2552], ["H", 0.6667, 0.1667, 0.2552], ["H", 0.8333, 0.5, 0.2552], ["H", 0.0, 0.8333, 0.2552], ["H", 0.0, 0.3333, 0.2552], ["La", 0.6554, 0.5058, 0.7976], ["O", 0.0014, 0.4891, 0.9639], ["O", 0.4743, 0.5913, 0.7753], ["O", 0.7665, 0.9639, 0.8451], ["O", 0.5516, 0.8289, 0.7206], ["O", 0.0747, 0.6479, 0.8566], ["O", 0.7779, 0.0497, 0.6827], ["La", 0.105, 0.6727, 0.8013], ["O", 0.9682, 0.9873, 0.9648], ["O", 0.6832, 0.5178, 0.8602], ["La", 0.6698, 0.5026, 0.9276], ["La", 0.4291, 0.338, 0.8615], ["La", 0.3095, 0.7599, 0.7329], ["O", 0.1337, 0.9107, 0.8117], ["O", 0.1497, 0.4813, 0.8066], ["O", 0.304, 0.0007, 0.7267], ["O", 0.7241, 0.7499, 0.9118], ["La", 0.3082, 0.0112, 0.6682], ["O", 0.1512, 0.4935, 0.7384], ["La", 0.5262, 0.7968, 0.6633], ["O", 0.7498, 0.7398, 0.8126], ["La", 0.0294, 0.1883, 0.6623], ["O", 0.1972, 0.4922, 0.9061], ["O", 0.971, 0.6953, 0.6898], ["O", 0.7118, 0.4958, 0.7483], ["Dy", 0.8784, 0.8121, 0.6592], ["La", 0.2426, 0.548, 0.8566], ["O", 0.5441, 0.2056, 0.6852], ["La", 0.9177, 0.4749, 0.7268], ["O", 0.5107, 0.5116, 0.9646], ["La", 0.7691, 0.0372, 0.7318], ["La", 0.5108, 0.2456, 0.7347], ["O", 0.4992, 0.9926, 0.9645], ["O", 0.3235, 0.6699, 0.6302], ["O", 0.2054, 0.9019, 0.9078], ["O", 0.0664, 0.0066, 0.6854], ["O", 0.8188, 0.1119, 0.908], ["La", 0.5233, 0.7925, 0.8097], ["O", 0.9983, 0.0046, 0.6291], ["La", 0.0913, 0.6137, 0.6557], ["O", 0.9117, 0.5476, 0.9119], ["O", 0.8541, 0.1803, 0.6276], ["La", 0.4234, 0.0989, 0.9284], ["O", 0.9807, 0.9061, 0.8705], ["Dy", 0.312, 0.4341, 0.9382], ["La", 0.6195, 0.0716, 0.8671], ["O", 0.2935, 0.7802, 0.6817], ["O", 0.4565, 0.4035, 0.7114], ["O", 0.8533, 0.4792, 0.8113], ["La", 0.9411, 0.9502, 0.8016], ["O", 0.5164, 0.0062, 0.6333], ["O", 0.621, 0.0761, 0.8112], ["O", 0.1546, 0.8306, 0.9643], ["O", 0.4434, 0.2774, 0.7856], ["La", 0.2335, 0.3928, 0.7715], ["O", 0.809, 0.1463, 0.9658], ["O", 0.2024, 0.3002, 0.8534], ["O", 0.7517, 0.2371, 0.7473], ["O", 0.3977, 0.104, 0.8544], ["O", 0.9896, 0.1684, 0.7791], ["O", 0.6727, 0.3277, 0.9627], ["O", 0.9274, 0.3831, 0.6792], ["La", 0.5588, 0.4289, 0.6628], ["O", 0.6635, 0.2734, 0.9012], ["O", 0.3285, 0.1712, 0.9642], ["O", 0.4935, 0.5231, 0.6283], ["O", 0.6981, 0.8384, 0.6292], ["Dy", 0.7283, 0.7473, 0.8631], ["O", 0.1571, 0.8359, 0.6308], ["La", 0.3942, 0.046, 0.8028], ["Dy", 0.7185, 0.2022, 0.6601], ["O", 0.843, 0.6477, 0.6287], ["O", 0.8442, 0.8754, 0.7511], ["Dy", 0.8584, 0.4715, 0.8655], ["La", 0.0472, 0.8777, 0.7274], ["La", 0.9774, 0.1356, 0.8722], ["O", 0.8747, 0.2791, 0.8534], ["O", 0.1625, 0.3538, 0.6292], ["La", 0.6132, 0.6398, 0.731], ["O", 0.829, 0.6677, 0.9642], ["O", 0.339, 0.6515, 0.9626], ["O", 0.4871, 0.6243, 0.8487], ["O", 0.1415, 0.312, 0.9653], ["Dy", 0.1825, 0.8864, 0.8612], ["La", 0.1698, 0.6717, 0.9299], ["La", 0.6568, 0.9188, 0.9376], ["O", 0.0596, 0.6964, 0.7521], ["Dy", 0.844, 0.3112, 0.9336], ["O", 0.3517, 0.8164, 0.8385], ["La", 0.8534, 0.2638, 0.8013], ["La", 0.9801, 0.8531, 0.9296], ["O", 0.5039, 0.9252, 0.9063], ["O", 0.6809, 0.3418, 0.6295], ["O", 0.3458, 0.1852, 0.6323], ["O", 0.3617, 0.8327, 0.7797], ["O", 0.4192, 0.3451, 0.9099], ["O", 0.6671, 0.6832, 0.6813]]}, "definitions": "The barrier for holes is the channel's valence edge less the insulator's, and that for electrons is the insulator's conduction edge less the channel's. By our own rule, the glass's valence edge passes over one filled level for every 20 anions, which in oxides usually puts it 0.2 to 0.7 eV under the highest, and with nitrogen can put it further. Its conduction edge passes over up to as many empty levels that are spread over fewer than ten atoms.", "notes_on_the_results": {"caveats": ["Half or more of this design's stacks partly crystallised, so its mean barriers aren't those of a wholly amorphous insulator."]}, "run_times": ["r²SCAN and HSE06 on the channel's crystal in our DFT code (8 atoms): 8 s on 16 vCPUs (Intel Xeon).", "melt, quench and vibrations of the glass with PET-MAD, 6 runs (90 atoms): 1,246 to 1,771 s each on 4 vCPUs (AMD EPYC).", "r²SCAN relaxation of the glass in our DFT code, 6 runs (90 atoms): 284 to 1,079 s each on 16 vCPUs (Intel Xeon).", "levels of the glass in our DFT code, once with HSE06 and twice with dielectric-dependent PBE0, 6 runs (90 atoms): 351 to 621 s each on 16 vCPUs (Intel Xeon).", "melt and quench of the insulator on the channel with PET-MAD, 10 runs (265 atoms): 593 to 5,757 s each on 16 vCPUs (AMD EPYC, Intel Xeon).", "r²SCAN relaxation of the stack in our DFT code, 10 runs (361 atoms): 213 to 1,081 s each on 16 vCPUs (Intel Xeon)."]}